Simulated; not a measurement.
{"formula": "Yb2IrGe2", "space_group": "C2/m", "property": "magnetic moments under pressure", "method": {"name": "r²SCAN, from cells of slightly less and more volume with the shape and atoms relaxed, at 0 K", "program": "dft", "known_error": "In our tests of r²SCAN on three strongly magnetic metals, the net moment's fall with pressure was within 12% of the measured one in two of them, but three times too small in YFe₂, and in 29 crystals whose d ln m/d ln V was 1 or more, another meta-GGA found no magnetic order in half, and typically differed by a factor of two in the rest."}, "notes": ["The values leave out spin–orbit coupling.", "The remaining notes are on the crystal's structure and ground state.", "r²SCAN binds trivalent Yb too weakly, by about 0.6 eV for each Yb atom beyond its usual error, and divalent YbCl₂ by 0.4, in our tests against measurement. It also puts Yb's filled 4f levels too high, which narrows the gap of a compound of divalent Yb or closes it."], "caution": "The crystal's structure or ground state is in some doubt; see the notes after the results.", "values": {"log_moment_slope_with_log_volume": -0.78, "hydrostatic_bulk_modulus_GPa": 86.6}, "structure": {"cell": {"a": 10.535, "b": 4.249, "c": 10.331, "beta": 117.07}, "sites": [["Yb", "4i", 0.0051, 0, 0.3294], ["Yb", "4i", 0.1877, 0, 0.1129], ["Ir", "4i", 0.2753, 0, 0.6598], ["Ge", "4i", 0.346, 0, 0.4442], ["Ge", "4i", 0.4822, 0, 0.1161]], "relaxed_in": "r²SCAN", "starting_structure": "a measured one from the Crystallography Open Database"}, "ground_state": {"method": "r²SCAN", "program": "dft", "energy_above_hull_meV_per_atom": 0, "magnetic_order": "ferromagnetic", "kind_of_order_is_decided_in_this_method": false}, "notes_on_the_results": {"notes": ["With 2% less and more volume (steps of 0.02 in ln V), and the shape and atoms relaxed, in the same magnetic order, the pressure changes by +1.82 and −1.64 GPa, which is a bulk modulus of 86.6 GPa. Each 1% of volume changes a by 0.39%, b by 0.28% and c by 0.37%, and the angles too.", "The integral of the spin density's size, which is 0.15 μB per atom, changes by +1.44% when squeezed and by −1.67% when stretched, so d ln m/d ln V is −0.78. The net moment changes by +0.009 and −0.010 μB per formula unit.", "The remaining notes are on the crystal's structure and ground state.", "Its volume ends 5% larger than in the measured structure from which it began, which is beyond the usual error.", "The magnetic order is undecided, since the lowest states are too close to rank with confidence. DFT often gives a metal weak moments that the real one lacks, so this one's may not be real.", "Spin–orbit coupling takes the ground state's density of states at the Fermi level from 1.63 to 2.50 per eV per atom. So large a change may come from a sharp peak, and is then unreliable.", "Spin–orbit coupling takes the ground state's largest spin moment from 0.32 to 0.20 μB."]}, "run_times": {"this_property": ["r²SCAN relaxation in a fixed cell, 8 runs (10 atoms, 480 k-points, spin-polarised): from 8.0 min (2 steps) to 22 min (4 steps) on 32 vCPUs, summing to 1.8 h.", "r²SCAN relaxation in a fixed cell (10 atoms, 480 k-points, spin-polarised, 2 steps): 6.6 min on 16 vCPUs (AMD EPYC).", "r²SCAN relaxation in a fixed cell, with its SCF unconverged (10 atoms, 480 k-points, spin-polarised): 63 min on 16 vCPUs (AMD EPYC).", "Together these used 75 vCPU-hours."]}}